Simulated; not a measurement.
{"case": "In in place of Ge at the interface of GaAs on Ge(110)", "method": "The results below are calculated by density functional theory, and not measured. Each follows the name of its functional. The learned potential PET-MAD relaxed 122 starting structures. From its lowest and displacements of the best, r²SCAN in our DFT code (PAW, 500 eV, Gaussian smearing of 0.1 eV) relaxed 14 to 0.02 eV/Å on a shifted 3×2 k-mesh, and gave the listed sites' values on 8×6. The cell keeps the clean superlattice's size. HSE06, also in our DFT code, ran on the whole cell at r²SCAN's structures. Its value is its difference from r²SCAN on 3×2, added to r²SCAN's. Taking that on 2×2 instead moves the energies and shifts that are given by up to 0.01 eV. Band edges are the bulk crystal's in the same functional, placed in the cell by the potential at its atoms. A site has spin only where a moment is given. Nothing has spin–orbit coupling.", "check_against_measurements": "Eight partition energies, of B, P and As between Si or Ge and SiGe and of Be and Zn at junctions on GaAs and InP, were compared with values worked out from measured concentrations, after scaling to the measured alloy where that differed. r²SCAN had the preferred side right in all eight and missed them by 0.05 eV (root mean square), and HSE06 by 0.07 eV, against 0.12 eV for guessing no preference. Arsenic was tested only against Ge, and the values on Si are means over two ordered alloys, of which that with 25% Ge gave P no preference. No measurement tested the segregation energies to the interface itself, the shifts, the offsets, any interstitial, any other dopant or host, or any other sort of junction.", "numerical_checks": "In 13 cases at such junctions, r²SCAN single points in VASP came within 0.02 eV of our DFT code's for one segregation energy each and any shift, and a finer k-mesh moved those by up to 0.02 eV. A longer search found no lower site for that energy. In eight more, with Li, Na, Cu, Br, Tl, Pb, Sc and Cd, r²SCAN in VASP came within 0.03 eV.", "limits": "This is one ordered interface at 0 K, with one dopant atom in each cell. It has no steps, dislocations, vacancies, clusters or second phases, which can dominate a real sample, and nothing tests whether so much of the dopant would dissolve.", "interface": "Calculated figures here are r²SCAN's, unless another method is named. The cell is a coherent (110) superlattice of 28 Å of Ge and 28 Å of GaAs, in the diamond and zinc-blende structures, at r²SCAN's lattice constant of Ge (a = 5.676 Å). The GaAs is stretched by 0.2% in the plane. Each interface has as many Ge–Ga as Ge–As bonds, and so is neutral. The atoms and the period were relaxed in r²SCAN from the ideal lattice's sites. No intermixed or stepped interface was tried, and there are no dislocations.", "definitions": "The segregation energy is that of the cell with In on the lowest site found at the interface, less that with it on the lowest found in one side's interior, both in place of Ge. It is negative where the dopant prefers the interface, which reaches from about 4.0 Å under the boundary to 4.0 Å over it. The boundary is the height at which Ge, below, meets GaAs. The energies in sites count from that lowest site at the interface. Every cell is neutral and has one dopant, so in an interior too the dopants form a sheet. Its carriers can pass to the other side, 1 to 2 nm away, so that reference isn't a bulk crystal's at a set Fermi level. The shift is the rise that the dopant gives to the bands of GaAs against those of Ge, from the electrostatic potential at each side's deep atoms, followed along its slope to the boundary. Only one of the cell's two interfaces is doped. An offset is the edge of GaAs less that of Ge. In was also tried as an interstitial, with DFT only where the potential put that near the lowest. Sites that replace different atoms are compared at the chemical potentials that the crystals Ge and GaAs set. It wasn't tried in place of As or Ga, where it may lie lower.", "warnings": ["There is no value at a lower density, so how far the results are from a lone dopant's is untested."], "dopant_density_in_1e14_per_cm2": 1.46, "segregation_energy_eV": {"from the interior of Ge": {"r2SCAN": -0.18, "HSE06": -0.18}}, "band_offset_shift_eV": {"r2SCAN": null, "HSE06": null}, "lowest_site_at_the_interface": {"relaxed_in": "r2SCAN", "place": "the first atomic layer of Ge", "sort": "in place of Ge", "height_over_the_boundary_A": -1.0, "neighbours": "3 Ge at 2.57 to 2.61 Å and 1 As at 2.59 Å", "replaces_atom": 82}, "band_offsets_eV": {"r2SCAN": {"clean": {"valence": -0.52, "conduction": 0.06}}, "HSE06": {"clean": {"valence": -0.56, "conduction": 0.02}}}, "sites": [{"relaxed_in": "r2SCAN", "place": "the interior of Ge", "sort": "in place of Ge", "height_over_the_boundary_A": -15.0, "neighbours": "4 Ge at 2.57 to 2.60 Å", "replaces_atom": 37, "counts_as_the_interface": false, "energy_eV": {"r2SCAN": 0.18, "HSE06": 0.18}}, {"relaxed_in": "r2SCAN", "place": "the fourth atomic layer of Ge", "sort": "in place of Ge", "height_over_the_boundary_A": -7.0, "neighbours": "4 Ge at 2.57 to 2.61 Å", "replaces_atom": 61, "counts_as_the_interface": false, "energy_eV": {"r2SCAN": 0.17}}, {"relaxed_in": "r2SCAN", "place": "the second atomic layer of Ge", "sort": "in place of Ge", "height_over_the_boundary_A": -3.0, "neighbours": "4 Ge at 2.57 to 2.61 Å", "replaces_atom": 76, "counts_as_the_interface": true, "energy_eV": {"r2SCAN": 0.17}, "band_offset_shift_eV": {"r2SCAN": null}}, {"relaxed_in": "r2SCAN", "place": "the second atomic layer of Ge", "sort": "in place of Ge", "height_over_the_boundary_A": -3.0, "neighbours": "4 Ge at 2.56 to 2.60 Å", "replaces_atom": 73, "counts_as_the_interface": true, "energy_eV": {"r2SCAN": 0.24}, "band_offset_shift_eV": {"r2SCAN": null}}, {"relaxed_in": "r2SCAN", "place": "the first atomic layer of Ge", "sort": "in place of Ge", "height_over_the_boundary_A": -1.0, "neighbours": "3 Ge at 2.57 to 2.61 Å and 1 As at 2.59 Å", "replaces_atom": 82, "counts_as_the_interface": true, "energy_eV": {"r2SCAN": 0.0, "HSE06": 0.0}, "band_offset_shift_eV": {"r2SCAN": null, "HSE06": null}}, {"relaxed_in": "r2SCAN", "place": "the first atomic layer of Ge", "sort": "in place of Ge", "height_over_the_boundary_A": -1.0, "neighbours": "1 Ga at 2.56 Å and 3 Ge at 2.56 to 2.59 Å", "replaces_atom": 79, "counts_as_the_interface": true, "energy_eV": {"r2SCAN": 0.44}, "band_offset_shift_eV": {"r2SCAN": null}}], "change_in_an_electrons_potential_energy": {"about": "In r²SCAN, with the dopant on that lowest site: the median over the other atoms in slices of 4 Å, against the deep atoms of Ge.", "height_over_the_boundary_A": [-26, -22, -18, -14, -10, -6, -2, 2, 6, 10, 14, 18, 22, 26], "eV": [-0.02, -0.03, -0.03, -0.02, 0.02, 0.1, 0.21, 0.25, 0.2, 0.15, 0.11, 0.07, 0.04, 0.01]}, "why_null": ["For r²SCAN's shift, HSE06's shift and a shift in sites: the doped cell has a partly filled band or bent bands, so that the shift depends on where it's read."], "structures": {"about": "Cartesian positions in Å, both relaxed in r²SCAN. The doped one has the lowest site at the interface, and began from PET-MAD's relaxed structure. Atoms count from 1.", "cell": [[6.9517, 0.0, 0.0], [0.0, 9.8311, 0.0], [0.0, 0.0, 56.123]], "boundary_z": 27.78, "clean": ["Ge 0.019 -0.013 0.738", "Ge 2.336 3.264 0.738", "Ge 4.653 6.541 0.738", "Ge 4.656 8.997 0.683", "Ge 0.021 2.443 0.683", "Ge 2.338 5.720 0.683", "Ge 1.227 8.964 2.706", "Ge 3.544 2.410 2.706", "Ge 5.861 5.687 2.706", "Ge 3.544 -0.049 2.719", "Ge 5.862 3.228 2.719", "Ge 1.227 6.505 2.719", "Ge 4.695 8.970 4.725", "Ge 0.060 2.416 4.725", "Ge 2.377 5.693 4.725", "Ge 0.061 -0.043 4.710", "Ge 2.378 3.234 4.710", "Ge 4.695 6.511 4.710", "Ge 3.538 -0.044 6.728", "Ge 5.855 3.233 6.728", "Ge 1.221 6.511 6.728", "Ge 1.220 8.970 6.718", "Ge 3.537 2.415 6.718", "Ge 5.854 5.692 6.718", "Ge 0.062 -0.043 8.726", "Ge 2.379 3.234 8.726", "Ge 4.696 6.511 8.726", "Ge 4.695 8.970 8.732", "Ge 0.061 2.416 8.732", "Ge 2.378 5.693 8.733", "Ge 1.219 8.970 10.732", "Ge 3.537 2.416 10.732", "Ge 5.854 5.693 10.732", "Ge 3.538 -0.043 10.737", "Ge 5.855 3.234 10.737", "Ge 1.220 6.511 10.737", "Ge 4.695 8.970 12.743", "Ge 0.060 2.416 12.743", "Ge 2.378 5.693 12.743", "Ge 0.061 -0.044 12.738", "Ge 2.379 3.234 12.738", "Ge 4.696 6.511 12.738", "Ge 3.537 -0.043 14.748", "Ge 5.854 3.234 14.748", "Ge 1.220 6.511 14.748", "Ge 1.219 8.970 14.744", "Ge 3.536 2.416 14.744", "Ge 5.853 5.693 14.744", "Ge 0.061 -0.043 16.750", "Ge 2.378 3.234 16.750", "Ge 4.696 6.511 16.750", "Ge 4.695 8.970 16.755", "Ge 0.060 2.416 16.755", "Ge 2.377 5.693 16.755", "Ge 1.218 8.970 18.755", "Ge 3.536 2.416 18.755", "Ge 5.853 5.693 18.755", "Ge 3.537 -0.043 18.761", "Ge 5.854 3.234 18.761", "Ge 1.219 6.511 18.761", "Ge 4.695 8.970 20.769", "Ge 0.060 2.416 20.769", "Ge 2.377 5.693 20.769", "Ge 0.061 -0.043 20.759", "Ge 2.378 3.234 20.759", "Ge 4.696 6.511 20.759", "Ge 3.536 -0.043 22.777", "Ge 5.853 3.234 22.777", "Ge 1.218 6.511 22.777", "Ge 1.218 8.970 22.762", "Ge 3.535 2.416 22.762", "Ge 5.852 5.694 22.762", "Ge 0.068 -0.048 24.769", "Ge 2.385 3.229 24.769", "Ge 4.702 6.506 24.769", "Ge 4.702 8.964 24.782", "Ge 0.067 2.410 24.782", "Ge 2.384 5.687 24.782", "Ge 1.179 8.997 26.805", "Ge 3.496 2.443 26.805", "Ge 5.813 5.721 26.805", "Ge 3.494 -0.013 26.750", "Ge 5.811 3.264 26.750", "Ge 1.176 6.541 26.750", "As 4.599 9.035 28.805", "As -0.036 2.481 28.805", "As 2.282 5.759 28.805", "Ga -0.019 0.012 28.759", "Ga 2.298 3.289 28.759", "Ga 4.615 6.566 28.759", "Ga 3.405 0.049 30.794", "Ga 5.722 3.326 30.794", "Ga 1.087 6.603 30.794", "As 1.091 9.059 30.805", "As 3.408 2.505 30.805", "As 5.725 5.782 30.805", "Ga -0.062 0.042 32.807", "Ga 2.255 3.319 32.807", "Ga 4.572 6.596 32.807", "As 4.573 9.054 32.792", "As -0.061 2.500 32.792", "As 2.256 5.777 32.792", "As 1.098 9.054 34.805", "As 3.415 2.500 34.805", "As 5.732 5.777 34.805", "Ga 3.414 0.042 34.797", "Ga 5.731 3.319 34.797", "Ga 1.097 6.596 34.797", "As 4.574 9.053 36.799", "As -0.061 2.499 36.799", "As 2.257 5.776 36.800", "Ga -0.061 0.042 36.806", "Ga 2.256 3.319 36.806", "Ga 4.573 6.596 36.806", "Ga 3.414 0.042 38.802", "Ga 5.732 3.319 38.802", "Ga 1.097 6.596 38.802", "As 1.098 9.053 38.806", "As 3.416 2.499 38.806", "As 5.733 5.776 38.806", "Ga -0.061 0.042 40.807", "Ga 2.256 3.319 40.807", "Ga 4.573 6.596 40.807", "As 4.574 9.053 40.804", "As -0.060 2.499 40.804", "As 2.257 5.776 40.804", "As 1.098 9.053 42.808", "As 3.416 2.499 42.808", "As 5.733 5.776 42.808", "Ga 3.415 0.042 42.805", "Ga 5.732 3.319 42.805", "Ga 1.097 6.596 42.805", "As 4.574 9.053 44.806", "As -0.060 2.499 44.806", "As 2.257 5.776 44.806", "Ga -0.061 0.042 44.810", "Ga 2.256 3.319 44.810", "Ga 4.573 6.596 44.810", "Ga 3.414 0.042 46.806", "Ga 5.732 3.319 46.806", "Ga 1.097 6.596 46.806", "As 1.098 9.054 46.812", "As 3.415 2.500 46.812", "As 5.733 5.777 46.812", "Ga -0.062 0.042 48.815", "Ga 2.255 3.319 48.815", "Ga 4.573 6.596 48.815", "As 4.574 9.054 48.806", "As -0.061 2.500 48.806", "As 2.257 5.777 48.806", "As 1.098 9.054 50.819", "As 3.415 2.500 50.820", "As 5.732 5.777 50.820", "Ga 3.414 0.043 50.805", "Ga 5.731 3.320 50.805", "Ga 1.097 6.597 50.805", "As 4.567 9.059 52.807", "As -0.068 2.505 52.807", "As 2.250 5.782 52.807", "Ga -0.071 0.049 52.818", "Ga 2.246 3.326 52.818", "Ga 4.564 6.603 52.818", "Ga 3.457 0.012 54.852", "Ga 5.774 3.289 54.852", "Ga 1.140 6.566 54.852", "As 1.124 9.036 54.806", "As 3.441 2.481 54.806", "As 5.758 5.758 54.806"], "doped": ["Ge 0.028 -0.011 0.710", "Ge 2.345 3.266 0.710", "Ge 4.662 6.543 0.710", "Ge 4.666 8.999 0.655", "Ge 0.032 2.445 0.656", "Ge 2.349 5.722 0.656", "Ge 1.235 8.964 2.677", "Ge 3.552 2.410 2.677", "Ge 5.869 5.687 2.677", "Ge 3.551 -0.048 2.687", "Ge 5.868 3.229 2.688", "Ge 1.234 6.506 2.688", "Ge 4.700 8.969 4.692", "Ge 0.066 2.415 4.693", "Ge 2.383 5.692 4.693", "Ge 0.065 -0.043 4.677", "Ge 2.382 3.234 4.678", "Ge 4.700 6.511 4.678", "Ge 3.540 -0.045 6.691", "Ge 5.857 3.232 6.693", "Ge 1.223 6.509 6.693", "Ge 1.223 8.967 6.683", "Ge 3.541 2.413 6.683", "Ge 5.858 5.690 6.684", "Ge 0.061 -0.047 8.686", "Ge 2.379 3.231 8.688", "Ge 4.696 6.508 8.688", "Ge 4.697 8.966 8.691", "Ge 0.062 2.411 8.694", "Ge 2.379 5.689 8.695", "Ge 1.219 8.964 10.690", "Ge 3.536 2.410 10.692", "Ge 5.853 5.687 10.692", "Ge 3.535 -0.048 10.691", "Ge 5.853 3.229 10.697", "Ge 1.218 6.506 10.697", "Ge 4.693 8.963 12.692", "Ge 0.058 2.409 12.700", "Ge 2.375 5.686 12.700", "Ge 0.057 -0.049 12.693", "Ge 2.375 3.229 12.696", "Ge 4.692 6.505 12.696", "Ge 3.530 -0.049 14.691", "Ge 5.849 3.227 14.704", "Ge 1.214 6.505 14.704", "Ge 1.215 8.962 14.696", "Ge 3.532 2.408 14.700", "Ge 5.849 5.684 14.699", "Ge 0.053 -0.051 16.699", "Ge 2.372 3.226 16.705", "Ge 4.688 6.504 16.703", "Ge 4.690 8.961 16.688", "Ge 0.055 2.407 16.708", "Ge 2.372 5.683 16.707", "Ge 1.214 8.957 18.698", "Ge 3.530 2.407 18.709", "Ge 5.846 5.682 18.705", "Ge 3.526 -0.051 18.685", "Ge 5.846 3.226 18.714", "Ge 1.212 6.501 18.714", "Ge 4.687 8.960 20.675", "Ge 0.057 2.400 20.714", "Ge 2.372 5.682 20.720", "Ge 0.048 -0.051 20.698", "Ge 2.373 3.224 20.721", "Ge 4.688 6.502 20.712", "Ge 3.534 -0.057 22.677", "Ge 5.853 3.208 22.728", "Ge 1.206 6.526 22.722", "Ge 1.216 8.976 22.695", "Ge 3.528 2.403 22.726", "Ge 5.856 5.656 22.701", "Ge 0.043 -0.063 24.710", "Ge 2.379 3.265 24.733", "Ge 4.725 6.489 24.706", "Ge 4.697 8.922 24.633", "Ge 0.058 2.402 24.747", "Ge 2.374 5.714 24.721", "Ge 1.053 8.983 26.771", "Ge 3.479 2.568 26.780", "Ge 5.814 5.734 26.779", "In 3.518 -0.003 26.748", "Ge 5.820 3.290 26.727", "Ge 1.182 6.559 26.723", "As 4.659 9.008 28.926", "As -0.017 2.496 28.779", "As 2.292 5.824 28.800", "Ga -0.008 0.018 28.792", "Ga 2.309 3.367 28.747", "Ga 4.658 6.580 28.781", "Ga 3.457 0.061 30.849", "Ga 5.752 3.326 30.788", "Ga 1.108 6.646 30.797", "As 1.146 9.093 30.822", "As 3.433 2.521 30.780", "As 5.764 5.771 30.811", "Ga -0.022 0.060 32.817", "Ga 2.290 3.336 32.789", "Ga 4.605 6.612 32.802", "As 4.619 9.069 32.838", "As -0.025 2.511 32.789", "As 2.289 5.794 32.783", "As 1.140 9.067 34.812", "As 3.449 2.516 34.796", "As 5.767 5.791 34.802", "Ga 3.452 0.059 34.822", "Ga 5.765 3.335 34.789", "Ga 1.132 6.611 34.790", "As 4.613 9.067 36.817", "As -0.026 2.513 36.793", "As 2.292 5.791 36.794", "Ga -0.025 0.056 36.805", "Ga 2.290 3.335 36.795", "Ga 4.607 6.611 36.800", "Ga 3.448 0.057 38.807", "Ga 5.765 3.332 38.792", "Ga 1.130 6.610 38.793", "As 1.134 9.067 38.805", "As 3.449 2.513 38.798", "As 5.767 5.789 38.800", "Ga -0.030 0.055 40.800", "Ga 2.287 3.333 40.795", "Ga 4.604 6.609 40.797", "As 4.607 9.066 40.805", "As -0.028 2.512 40.795", "As 2.289 5.789 40.795", "As 1.129 9.065 42.801", "As 3.445 2.512 42.798", "As 5.763 5.788 42.799", "Ga 3.444 0.055 42.798", "Ga 5.761 3.331 42.792", "Ga 1.127 6.609 42.793", "As 4.602 9.064 44.798", "As -0.033 2.510 44.794", "As 2.285 5.787 44.794", "Ga -0.034 0.054 44.797", "Ga 2.283 3.331 44.795", "Ga 4.600 6.607 44.796", "Ga 3.439 0.052 46.792", "Ga 5.756 3.329 46.789", "Ga 1.122 6.606 46.790", "As 1.124 9.063 46.799", "As 3.440 2.509 46.798", "As 5.758 5.786 46.798", "Ga -0.040 0.051 48.797", "Ga 2.277 3.328 48.796", "Ga 4.594 6.605 48.797", "As 4.597 9.062 48.791", "As -0.038 2.508 48.790", "As 2.279 5.785 48.790", "As 1.118 9.061 50.801", "As 3.435 2.507 50.801", "As 5.752 5.783 50.801", "Ga 3.433 0.050 50.785", "Ga 5.750 3.327 50.784", "Ga 1.116 6.604 50.784", "As 4.584 9.064 52.786", "As -0.050 2.510 52.785", "As 2.267 5.787 52.785", "Ga -0.055 0.054 52.795", "Ga 2.263 3.332 52.795", "Ga 4.580 6.608 52.795", "Ga 3.470 0.016 54.826", "Ga 5.787 3.293 54.826", "Ga 1.152 6.570 54.826", "As 1.137 9.039 54.783", "As 3.455 2.485 54.783", "As 5.772 5.762 54.783"]}, "run_times": ["r²SCAN relaxation in our DFT code, 15 runs (168 atoms): 237 to 554 s each on 16 vCPUs (AMD EPYC).", "search of the dopant's sites with the learned potential PET-MAD (168 atoms): 486 s on 16 vCPUs (AMD EPYC).", "r²SCAN single point in our DFT code, 12 runs (168 atoms): 106 to 781 s each on 16 vCPUs (AMD EPYC, Intel Xeon).", "r²SCAN single point in our DFT code, 7 runs (168 atoms): 595 to 759 s each on 32 vCPUs (AMD EPYC).", "HSE06 single point in our DFT code, 3 runs (168 atoms): 229 to 312 s each on 60 vCPUs (AMD EPYC, Intel Xeon).", "HSE06 single point in our DFT code, 3 runs (168 atoms): 191 to 235 s each on 32 vCPUs (AMD EPYC).", "r²SCAN band edges of a bulk crystal in our DFT code, 4 runs (2 atoms): 4 to 11 s each on 16 vCPUs (AMD EPYC).", "HSE06 band edges of a bulk crystal in our DFT code, 2 runs (2 atoms): 6 to 10 s each on 16 vCPUs (AMD EPYC)."]}